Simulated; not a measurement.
{"formula": "ZrSiO4", "space_group": "I4_1/amd", "property": "a dopant's or impurity's charge states, levels and formation energy", "of": {"defect": "Ga on Zr's site"}, "series": ["Guests on Zr's site in ZrSiO4 (I4_1/amd)", "Ga on Zr's site in different crystals"], "results": {"r²SCAN": {"method": {"name": "r²SCAN supercell at one k-point, searched from several starting structures in PBEsol, corrected for its size, and set against HSE06's band edges, with the energies of the states that are stable or nearly so from a larger supercell of 252 atoms", "program": "VASP 6.6.1 for the supercells and the alignment of the band edges, and our DFT code for the host's permittivities, gap in HSE06 and competing phases, with our own scripts for the search, the relaxations and the size correction", "known_error": "As it's run here, 23 levels of single acceptors were 0.20 eV from measured ones on average, or 48% of their mean depth, and mostly too deep. It gave no value for 1 more, which may be the harder ones. The tests of the method as it's run here weren't blind: the calculation, and our rules for which values count, were refined after results on those cases had been seen, though nothing was fitted to them. With earlier builds and no larger supercell, a blind test missed our pass mark on 15 acceptors, whose depths were 0.20 eV from measured ones on average (75% of the mean depth), and mostly too large. Localised holes have come out as much as 0.8 eV too deep, which for Zn in Ga₂O₃ was 108% of the measured depth. Formation energies were checked only for 8 interstitial 3d metals in Si, and were 0.43 eV (16%) from measured ones on average, and mostly too low.", "formation_energies": "They are VASP's, all lowered by 0.02 eV, which is our DFT code's difference from it on single points at a charge of −1, each with its own elements. That is because VASP's PAW files here are lighter."}, "values": {"host_band_gap_in_HSE06_eV": 6.45, "stable_charges": [1, 0, -1, -2, -3], "transition_levels": [{"charges": "+1/0", "above_valence_band_eV": null, "below_conduction_band_eV": null}, {"charges": "0/-1", "rests_on": "the carrier's orbital in the distorted cell without it, which avoids self-interaction", "above_valence_band_eV": 1.16, "below_conduction_band_eV": 5.29, "kind": "hole localised at the defect"}, {"charges": "-1/-2", "above_valence_band_eV": 6.15, "below_conduction_band_eV": 0.3}, {"charges": "-2/-3", "above_valence_band_eV": 6.16, "below_conduction_band_eV": 0.28}], "formation_energy_with_fermi_level_at_valence_band_top_eV": {"+1": 3.09, "0": 3.43, "-1": 4.6, "-2": 10.74, "-3": 16.91}, "formation_energy_with_fermi_level_in_mid_gap_eV": 1.37, "growth_for_these_energies": {"favours_the_defect": "most", "chemical_potentials_from_elements_at_0_K_eV": {"Ga": -3.57, "Zr": -9.29}, "in_equilibrium_with": ["O₂ gas at 1000 K and 1 bar", "solid Ga₂O₃ from the Materials Project", "solid SiO₂ from the Materials Project"]}, "unpaired_electrons": {"+1": 0, "0": 1, "-1": 0, "-2": 1, "-3": 0}, "capture_of_a_carrier": {"charge_before": 0, "captures": "electron", "zero_phonon_line_eV": 5.29, "relaxation_energy_eV": 1.21, "mean_phonon_energy_meV": 72, "huang_rhys_factor": 16.9, "classical_barrier_to_nonradiative_capture_eV": 3.42, "emission_peak_if_radiative_eV": 4.07, "emission_width_at_300_K_eV": 0.74}, "further_charges_may_be_stable": true}, "bader_charges": {"method": "Bader's partition of r²SCAN's density in our DFT code, on VASP's structures and spins, in units of e. They are usually much smaller than formal charges.", "by_the_cell's_charge": {"+1": {"guest": 2.09, "atom_that_it_replaces": 2.77, "nearest_neighbours": [{"element": "O", "count": 6, "mean_charge": -1.4, "in_the_perfect_crystal": -1.52}]}, "−1": {"guest": 2.09, "atom_that_it_replaces": 2.77, "nearest_neighbours": [{"element": "O", "count": 8, "mean_charge": -1.52, "in_the_perfect_crystal": -1.52}]}, "−2": {"guest": 1.54, "atom_that_it_replaces": 2.77, "nearest_neighbours": [{"element": "O", "count": 8, "mean_charge": -1.53, "in_the_perfect_crystal": -1.52}]}, "−3": {"guest": 0.95, "atom_that_it_replaces": 2.77, "nearest_neighbours": [{"element": "O", "count": 8, "mean_charge": -1.53, "in_the_perfect_crystal": -1.52}]}}}, "second_code": {"method": "Our DFT code repeated the stable states in r²SCAN as single points on VASP's structures and spins, with its own PAW files and its own energies of the elements. It then searched each for a lower electronic state, with the spin free and the atoms held. The structures, the band edges, any change in a larger supercell and any hydrogen-like estimate are taken from the first calculation, so those aren't checked. For a localised carrier only the closed shell at its structure was repeated, since its energy is taken from that.", "levels_above_valence_band": {"(0/−1)": {"VASP_eV": 1.16, "dft_eV": 1.17, "difference_as_percent_of_the_gap": 0.2}, "(−1/−2)": {"VASP_eV": 6.15, "dft_eV": 6.13, "difference_as_percent_of_the_gap": -0.2}, "(−2/−3)": {"VASP_eV": 6.16, "dft_eV": 6.15, "difference_as_percent_of_the_gap": -0.3}}, "formation_energy_from_the_elements_in_mid_gap": {"VASP_eV": 7.11, "dft_eV": 7.09, "difference_as_percent": -0.3}, "search_by_charge": {"+1": "It found no state more than 0.05 eV lower.", "−1": "It found no state more than 0.05 eV lower.", "−2": "It found no state more than 0.05 eV lower.", "−3": "It found no state more than 0.05 eV lower."}}, "g0w0": {"method": "Our DFT code ran G₀W₀ from r²SCAN, without spin–orbit coupling, on the host's own cell, with a k-mesh of 3×3×3, and on the defect's closed shells, with the supercell's 96 sites and one k-point. A closed shell's quasiparticle gives the level with the atoms held, and our own code corrects that for the cell's size, taking its charge as a point. VASP's energy of the relaxation that follows is added where an electron leaves, and subtracted where one arrives. A level that takes several electrons at once is the mean of its steps. These levels weren't converged in the cell's size or checked against measurements, and a d or f level can depend strongly on the functional from which G₀W₀ starts.", "host's_gap_eV": 7.19, "levels": {"(−2/−3)": {"r²SCAN's_level_as_percent_of_HSE06's_gap": 96, "doubt": "Our DFT code warned of this quasiparticle, or it mixes several of r²SCAN's orbitals.", "G₀W₀'s_level_above_its_valence_band_eV": 6.58, "as_percent_of_its_gap": 92, "steps": [{"from_charge": -3, "to_charge": -2, "G₀W₀'s_level_with_the_atoms_held_eV": 5.56, "r²SCAN's_relaxation_energy_eV": 1.04, "change_in_a_larger_supercell_eV": -0.01}]}}}}, "HSE06": {"method": {"name": "HSE06 supercell at one k-point, with the atoms relaxed from where r²SCAN left them after a search in PBEsol, and corrected for its size, with r²SCAN's changes of energy in a larger supercell of 252 atoms", "program": "Our DFT code, after the semilocal runs in VASP 6.6.1, with our own scripts for the search, the relaxations and the size correction", "known_error": "As it's run here, 22 levels of single acceptors were 0.12 eV from measured ones on average, or 29% of their mean depth. It gave no value for 2 more, which may be the harder ones. The tests of the method as it's run here weren't blind: the calculation, and our rules for which values count, were refined after results on those cases had been seen, though nothing was fitted to them. It usually binds a localised hole less deeply than the study in r²SCAN does."}, "values": {"host_band_gap_eV": 6.46, "stable_charges": [1, -1, -3], "further_charges_may_be_stable": true, "transition_levels": [{"charges": "+1/-1", "above_valence_band_eV": 0.92, "below_conduction_band_eV": 5.53}, {"charges": "-1/-3", "above_valence_band_eV": 6.03, "below_conduction_band_eV": 0.42}]}}, "DD-RSH-CAM": {"method": {"name": "DD-RSH-CAM supercell at one k-point, with the atoms relaxed from where r²SCAN left them after a search in PBEsol, and corrected for its size, with r²SCAN's changes of energy in a larger supercell of 252 atoms", "program": "Our DFT code, after the semilocal runs in VASP 6.6.1, with our own scripts for the search, the relaxations and the size correction", "known_error": "As it's run here, 20 levels of single acceptors were 0.53 eV from measured ones on average, or 122% of their mean depth, and mostly too deep. We count that as a miss. It gave no value for 4 more, which may be the harder ones. The tests of the method as it's run here weren't blind: the calculation, and our rules for which values count, were refined after results on those cases had been seen, though nothing was fitted to them. Localised holes have come out over 1 eV too deep, which for Li in MgO is over 150% of the measured depth."}, "values": {"host_band_gap_eV": 8.0, "stable_charges": [1, -1, -3], "further_charges_may_be_stable": true, "transition_levels": [{"charges": "+1/-1", "above_valence_band_eV": 2.01, "below_conduction_band_eV": 5.99}, {"charges": "-1/-3", "above_valence_band_eV": 7.03, "below_conduction_band_eV": 0.97}]}}}, "formation_energy_from_the_elements_in_mid_gap": {"about": "The guest comes from its element at 0 K, and any atom that it replaces returns to its own, so no compound limits their chemical potentials. The Fermi level is in the middle of HSE06's gap, and each method has its own lowest charge there. The elements have r²SCAN's structures and magnetic orders in each method, but for weak moments and moves worth under 0.05 eV, and any change that r²SCAN found in a larger supercell is added in each. Unless it's noted otherwise, the r²SCAN and rev-vdW-DF2 values are VASP's, shifted by our DFT code's difference from it on single points in r²SCAN. The HSE06 value comes from the same code and supercells as its levels, with no dispersion forces. The rev-vdW-DF2 value comes from single points in VASP on r²SCAN's structures and spins, at each charge within 0.5 eV of the lowest in r²SCAN. HSE06's and rev-vdW-DF2's formation energies haven't been checked against measurements. HSE06's value rests on elemental Zr, and a hybrid is poorly suited to a metal with partly filled d bands.", "r²SCAN": {"program": "VASP, shifted towards our DFT code", "charge": -1, "energy_eV": 7.09}, "HSE06": {"program": "our DFT code", "charge": -1, "energy_eV": 7.12, "by_charge_with_fermi_level_at_valence_band_top_eV": {"+1": 8.5, "−1": 10.35, "−3": 22.42}}, "rev-vdW-DF2": {"program": "VASP, shifted towards our DFT code", "charge": -1, "energy_eV": 6.7}, "agreement": {"on_the_sign": "they agree", "spread_eV": 0.42, "spread_as_percent_of_the_mean_size": 6}}, "explaining_quantities": {"about": "These are for the first supercell, and the charges that came out stable, except those whose energy is only an estimate. Each functional relaxes from the last one's structure, and stops once it's predicted to gain under 8 meV more (16 in r²SCAN, after its first step), so distances may be a few hundredths of an Å off its own minimum, or still the last one's. One k-point can split bonds that should be equal, by as much as 6% for a soft centre in a narrow gap, and so a splitting of that size doesn't show a real distortion. A guest's move off its site may be false too. Orbitals are Kohn–Sham ones at the supercell's one k-point, which misses the band edges, and count from that functional's own valence-band top with no correction for the cell's charge, so they aren't transition levels. The nearest atoms needn't all be bonded.", "host_band_edges_on_r²SCAN's_structure_with_the_mean_potentials_aligned": {"r²SCAN": {"valence_band_top_eV": 0.0, "conduction_band_bottom_eV": 5.23}, "HSE06": {"valence_band_top_eV": -0.82, "conduction_band_bottom_eV": 5.63}}, "host_static_permittivity_in_r²SCAN_principal_values": [11.9, 12.6, 12.6], "r²SCAN": {"moments_and_shares": "within VASP's atomic spheres", "nearest_atoms_of_the_replaced_atom_Å": {"O": [2.13, 2.13, 2.13, 2.13, 2.28, 2.28, 2.28, 2.28]}, "by_charge": {"+1": {"nearest_atoms_Å": {"O": [1.94, 1.97, 1.97, 2.06, 2.11, 2.17, 2.67], "Si": [2.69]}, "guest_off_its_site_Å": 0.4, "largest_move_of_a_host_atom_Å": 0.91, "the_cell's_moment_μB": 0, "highest_filled_orbital": {"eV": 0.02, "percent_on_the_guest": 0}, "lowest_empty_orbital": {"eV": 3.12, "percent_on_the_guest": 0}}, "0": {"nearest_atoms_Å": {"O": [1.97, 2.07, 2.09, 2.1, 2.1, 2.12, 2.4], "Si": [2.77]}, "guest_off_its_site_Å": 0.26, "percent_of_the_trapped_carrier_on_the_guest": 0}, "-1": {"no_atom_moved_in_this_functional": true, "nearest_atoms_Å": {"O": [2.04, 2.05, 2.06, 2.06, 2.29, 2.3, 2.37, 2.42]}, "guest_off_its_site_Å": 0.05, "largest_move_of_a_host_atom_Å": 0.1, "the_cell's_moment_μB": 0, "highest_filled_orbital": {"eV": 0.08, "percent_on_the_guest": 0}, "lowest_empty_orbital": {"eV": 5.24, "percent_on_the_guest": 6}}, "-2": {"no_atom_moved_in_this_functional": true, "nearest_atoms_Å": {"O": [2.17, 2.17, 2.17, 2.18, 2.43, 2.43, 2.46, 2.46]}, "guest_off_its_site_Å": 0.01, "largest_move_of_a_host_atom_Å": 0.17, "the_cell's_moment_μB": 1, "moment_on_the_guest_μB": 0.52, "highest_filled_orbital": {"eV": 4.38, "percent_on_the_guest": 55}, "lowest_empty_orbital": {"eV": 5.2, "percent_on_the_guest": 20}}, "-3": {"nearest_atoms_Å": {"O": [2.28, 2.28, 2.29, 2.29, 2.55, 2.55, 2.55, 2.56]}, "guest_off_its_site_Å": 0.0, "largest_move_of_a_host_atom_Å": 0.28, "the_cell's_moment_μB": 0, "highest_filled_orbital": {"eV": 4.39, "percent_on_the_guest": 57}, "lowest_empty_orbital": {"eV": 5.22, "percent_on_the_guest": 0}}}}, "HSE06": {"moments_and_shares": "Hirshfeld's and Voronoi's, in our DFT code", "nearest_atoms_of_the_replaced_atom_Å": {"O": [2.14, 2.14, 2.14, 2.14, 2.27, 2.27, 2.27, 2.27]}, "by_charge": {"+1": {"nearest_atoms_Å": {"O": [1.94, 1.97, 2.07, 2.11, 2.2, 2.69], "Si": [2.68]}, "guest_off_its_site_Å": 0.43, "largest_move_of_a_host_atom_Å": 0.98, "the_cell's_moment_μB": 0, "highest_filled_orbital": {"eV": 0.02, "percent_on_the_guest": 0}, "lowest_empty_orbital": {"eV": 5.55, "percent_on_the_guest": 1}}, "-1": {"nearest_atoms_Å": {"O": [2.05, 2.05, 2.06, 2.06, 2.29, 2.3, 2.37, 2.42]}, "guest_off_its_site_Å": 0.05, "largest_move_of_a_host_atom_Å": 0.1, "the_cell's_moment_μB": 0, "highest_filled_orbital": {"eV": 0.07, "percent_on_the_guest": 0}, "lowest_empty_orbital": {"eV": 6.45, "percent_on_the_guest": 7}}, "-3": {"nearest_atoms_Å": {"O": [2.31, 2.31, 2.32, 2.32, 2.56, 2.56, 2.56, 2.56]}, "guest_off_its_site_Å": 0.0, "largest_move_of_a_host_atom_Å": 0.29, "the_cell's_moment_μB": 0, "highest_filled_orbital": {"eV": 4.66, "percent_on_the_guest": 50}, "lowest_empty_orbital": {"eV": 6.42, "percent_on_the_guest": 0}}}}, "DD-RSH-CAM": {"moments_and_shares": "Hirshfeld's and Voronoi's, in our DFT code", "nearest_atoms_of_the_replaced_atom_Å": {"O": [2.14, 2.14, 2.14, 2.14, 2.27, 2.27, 2.27, 2.27]}, "by_charge": {"+1": {"nearest_atoms_Å": {"O": [1.98, 2.08, 2.1, 2.19, 2.69], "Si": [2.67]}, "guest_off_its_site_Å": 0.44, "largest_move_of_a_host_atom_Å": 1.03, "the_cell's_moment_μB": 0, "highest_filled_orbital": {"eV": 0.02, "percent_on_the_guest": 0}, "lowest_empty_orbital": {"eV": 7.51, "percent_on_the_guest": 1}}, "-1": {"nearest_atoms_Å": {"O": [2.06, 2.06, 2.07, 2.08, 2.28, 2.29, 2.37, 2.41]}, "guest_off_its_site_Å": 0.05, "largest_move_of_a_host_atom_Å": 0.1, "the_cell's_moment_μB": 0, "highest_filled_orbital": {"eV": 0.06, "percent_on_the_guest": 0}, "lowest_empty_orbital": {"eV": 7.98, "percent_on_the_guest": 6}}, "-3": {"nearest_atoms_Å": {"O": [2.33, 2.33, 2.33, 2.34, 2.56, 2.56, 2.56, 2.56]}, "guest_off_its_site_Å": 0.0, "largest_move_of_a_host_atom_Å": 0.3, "the_cell's_moment_μB": 0, "highest_filled_orbital": {"eV": 5.22, "percent_on_the_guest": 53}, "lowest_empty_orbital": {"eV": 7.94, "percent_on_the_guest": 0}}}}}, "structure": {"host": {"relaxed_in": "r²SCAN", "relaxed_by": "our DFT code", "origin_choice": 2, "cell": {"a": 6.623, "c": 5.988}, "sites": [["Zr", "4a", 0, 0.75, 0.125], ["Si", "4b", 0, 0.25, 0.375], ["O", "16h", 0, 0.066, 0.1958]], "starting_structure": "a measured one from the Crystallography Open Database"}, "defect_in_r²SCAN": {"supercell_vectors_Å": [[6.623, -6.623, 5.988], [6.623, 6.623, 5.988], [-6.623, -6.623, 5.988]], "the_16_nearest_atoms_from_the_guest_by_charge_Å": {"+1": [["O", -1.8, 0.07, -0.73], ["O", 0.21, -1.96, 0.07], ["O", -1.02, 0.04, 1.69], ["O", 0.15, 2.05, 0.04], ["O", 1.44, 0.04, 1.53], ["O", 1.68, 0.41, -1.31], ["O", 0.78, 1.12, -2.3], ["Si", 0.27, 0.04, 2.68], ["O", 0.11, -1.33, -2.4], ["Zr", -3.09, 0.06, 1.19], ["Si", 0.22, -3.19, 1.15], ["Si", 0.29, -0.14, -3.4], ["Si", 0.19, 3.27, 1.14], ["Si", -3.02, 0.04, -1.81], ["Zr", 0.2, -3.28, -1.84], ["O", -3.09, -2.03, 0.74]], "0": [["O", 0.02, 1.96, 0.18], ["O", 0.02, -2.07, 0.09], ["O", -1.99, -0.09, -0.63], ["O", 1.99, -0.1, -0.65], ["O", -1.21, -0.07, 1.72], ["O", 1.24, -0.06, 1.72], ["O", 0.02, 1.07, -2.15], ["Si", 0.01, -0.07, 2.77], ["O", -0.12, -1.43, -2.45], ["Si", 0.0, -0.02, -3.3], ["Si", 0.02, 3.19, 1.25], ["Si", 0.02, -3.28, 1.2], ["Zr", -3.27, -0.08, 1.24], ["Zr", 3.3, -0.08, 1.24], ["Zr", 0.02, 3.18, -1.73], ["Si", -3.21, -0.08, -1.72]], "-1": [["O", 0.0, 2.01, 0.36], ["O", 0.0, -2.02, 0.35], ["O", -2.01, -0.01, -0.44], ["O", 2.01, -0.01, -0.44], ["O", 1.24, -0.01, 1.92], ["O", -1.25, -0.01, 1.93], ["O", 0.0, 1.24, -2.02], ["O", 0.01, -1.28, -2.05], ["Si", 0.0, -0.01, 2.95], ["Si", 0.0, -0.01, -3.03], ["Si", 0.0, 3.23, 1.43], ["Si", 0.0, -3.24, 1.43], ["Si", -3.23, -0.01, -1.52], ["Si", 3.23, -0.01, -1.52], ["Zr", 3.27, -0.01, 1.45], ["Zr", -3.27, -0.01, 1.45]], "-2": [["O", 0.0, 2.14, 0.36], ["O", 0.0, -2.14, 0.37], ["O", 2.14, 0.0, -0.39], ["O", -2.14, 0.0, -0.39], ["O", -1.3, 0.0, 2.05], ["O", 1.3, 0.0, 2.05], ["O", 0.0, 1.3, -2.09], ["O", -0.01, -1.3, -2.09], ["Si", 0.0, 0.0, 2.99], ["Si", 0.0, 0.0, -3.02], ["Zr", 3.26, 0.0, 1.47], ["Zr", -3.27, 0.0, 1.47], ["Zr", 0.0, 3.26, -1.5], ["Zr", 0.0, -3.27, -1.5], ["Si", 0.0, 3.31, 1.47], ["Si", 0.0, -3.31, 1.47]], "-3": [["O", 0.0, 2.25, 0.36], ["O", 2.26, 0.01, -0.36], ["O", -2.26, 0.01, -0.36], ["O", 0.0, -2.26, 0.36], ["O", 0.0, 1.35, -2.17], ["O", 1.34, 0.0, 2.17], ["O", -1.35, 0.0, 2.17], ["O", 0.0, -1.35, -2.17], ["Si", 0.0, 0.0, -3.03], ["Si", 0.0, 0.0, 3.03], ["Zr", -3.25, 0.0, 1.47], ["Zr", 3.25, 0.0, 1.48], ["Zr", 0.0, -3.25, -1.48], ["Zr", 0.0, 3.25, -1.48], ["Si", 0.0, 3.37, 1.5], ["Si", 3.37, 0.0, -1.5]]}}}, "notes": {"on all the methods": ["Charges from +1 to −3 were calculated, in a supercell of 96 atoms whose images lie 11.1 Å apart. There, at one mean-value k-point, away from Γ, VASP relaxed 48 defect structures with PBEsol, and then, with r²SCAN, the best at each charge that the defect held. A relaxation stops, often at its first step in the second functional, once it is predicted to gain under 4 meV more in the first or 8 meV in the second (16 after its first step), and that gain is counted. One that runs out of steps may have up to 50 meV left. The size correction (after Kumagai and Oba) uses a static permittivity of 11.9 to 12.6 by axis. Of the structures in PBEsol, 24 began from random distortions, at charges of +1, −1, −2 and −3, and twelve of these came to no usable end. Where PBEsol left other forms near the best there, the lowest few were relaxed in r²SCAN too. Last, one in PBEsol began from the best structure of a nearby charge. That stage found no clearly lower state that is counted.", "This Ga has no valence electron left to give once the defect's charge is −1, so at +1 the further holes are on the host's atoms.", "Only the nearest neighbours are listed, so longer bonds may be left out.", "Every value leaves out spin–orbit coupling, which in r²SCAN hardly changes the host's gap.", "The host was relaxed with its symmetry kept. On a coarser k-mesh that both codes took, VASP's gap with the supercell's PAW files differs from our DFT code's in HSE06 by +0.007 eV (+0.1%), and in DD-RSH-CAM by +0.024 eV (+0.3%).", "DD-RSH-CAM's share of exact exchange comes from the electronic permittivity in r²SCAN, and wasn't made self-consistent. Fitted to the screening in the random-phase approximation on r²SCAN's bands, its inverse range is 1.47 Å⁻¹.", "The search can still miss a lower structure. In 91 settled defects of a random sample, twelve further random starting structures at each charge that they held lowered the least energy at some Fermi level by over 0.1 eV in 11, in r²SCAN's first supercell. The median of those falls was 0.4 eV (17% of the gap), and the largest 1.9 eV. Counting unstable charges too, 27 of 424 states fell by over 0.1 eV. This record's values include no such further random structures.", "To scale any error here, 0.1 eV is 1.6% of this crystal's gap in HSE06. The tests and other runs of ours that the methods' notes cite mostly used earlier builds of the programs."], "on r²SCAN": ["Aligned by the mean electrostatic potential, HSE06's valence-band top lies 0.82 eV below r²SCAN's, and its conduction-band bottom 0.40 eV above r²SCAN's, whose gap is 5.23 eV with the supercell's settings. Unless it is said below, a deep level stays put while those edges move, so its depth changes by that edge's shift.", "With r²SCAN, VASP also relaxed the states that are stable or nearly so in a larger supercell, of 252 atoms whose images lie 14.5 Å apart, and corrected them likewise. That changed their energies by −0.02 eV at +1, −0.04 eV at 0 with the hole trapped, −0.05 eV at −1, +0.04 eV at −2 and +0.03 eV at −3. The results include those changes, while the structures and the relaxation that follows a capture are the first cell's. Any other charge takes the change of the nearest one that was repeated without a trapped carrier. Counting from the valence-band top, the first cell alone gave (+1/0) unsettled at 0.37 eV; (0/−1) at 1.17 eV; (−1/−2) at 6.05 eV; (−2/−3) at 6.17 eV.", "The level (+1/0) isn't settled, since if the localised hole comes out too deep, it comes out too near the valence band. The crossing (+1/−1) doesn't depend on that, and lies 0.75 eV above the valence-band top. At the level (0/−1) the hole is localised on a single O (one with 1 Si and 1 Zr neighbours). Its energy is taken from the orbital that it empties, in the distorted cell with that orbital filled, since r²SCAN would spread it out, and moves with the valence-band top from r²SCAN to HSE06.", "At a charge of −1, it has 8 O at 2.04 to 2.42 Å, where Zr had 8 O at 2.14 to 2.27 Å. At a charge of −2, with one unpaired electron and 59% of the atoms' spin on one Ga, it has 8 O at 2.17 to 2.46 Å, where Zr had 8 O at 2.14 to 2.27 Å. At a charge of +1, it has 6 O at 1.94 to 2.17 Å, where Zr had 8 O at 2.14 to 2.27 Å (of which 2 O are now 2.67 to 2.75 Å away), and lies 0.4 Å off the site, and one O atom has moved 0.9 Å off its site, and two O have formed a bond of 1.51 Å. At a charge of −3, it has 8 O at 2.28 to 2.56 Å, where Zr had 8 O at 2.14 to 2.27 Å. At a charge of 0 the defect has the localised hole. 69% of its orbital is on one O, with 18% in all on two more O nearby. The first O's bond to Si, of 1.60 Å, lengthens by 0.05 Å, and its bond to Zr, of 2.06 Å, lengthens by 0.10 Å. The angle between those two bonds opens from 156° to 166°.", "At a charge of 0 the defect can capture an electron from the conduction-band bottom, which frees 5.29 eV. The atoms then move, by 2.7 amu^½ Å in mass-weighted distance, and give 1.21 eV to phonons, so the emission peaks at 4.07 eV. Of that relaxation, 0.33 eV is the correction for the cell's size, mostly for the ions' polarisation beyond it. The motion and its forces are only those within the cell. By the forces that set off that motion, the phonons' mean energy is 72 meV, and so the Huang–Rhys factor is 17. That makes the band 0.69 eV wide at half its height in the cold, and 0.74 eV at 300 K. The two states' parabolas cross 3.4 eV up, which is the classical barrier to capture without light. Any error in HSE06's gap passes into these energies. Stiff modes rule the phonons' mean energy, so the Huang–Rhys factor is a lower bound. The electron is taken from its band's edge, though by this method it first traps itself in this crystal, by 0.57 eV, which would lower the zero-phonon line by as much. In our tests of an earlier version of this method in GaN, emission peaks were 0.15 to 0.9 eV too low, or 4 to 26% of its gap.", "That near the conduction-band bottom, and at so high a charge, (−2/−3) may not lie in the gap at all, given the error of the correction for the cell's size.", "By this method a hole also traps itself in the perfect crystal, by 0.32 eV, so no more than the rest of its depth binds it to the defect.", "These numbers aren't settled, and are only for information. Counted from the valence-band top, the runs put the level (+1/0) at 0.35 eV.", "O₂ is taken as no richer than at 1000 K and 1 bar, and all else is at 0 K. With the Fermi level less than 1.85 eV below the conduction-band bottom its energy is below zero, so it would form until it had pushed the Fermi level back.", "The size correction reaches 1.6 eV in the first supercell, so the energy at a charge of −3 is less sure. The level (−1/−2) lies inside r²SCAN's own conduction band, and would leave the gap if it moved with that edge to HSE06's. The level (−2/−3) lies inside r²SCAN's own conduction band, and would leave the gap if it moved with that edge to HSE06's. The charge 0 may not be stable, since its hole moves with a band edge that may lie far beyond HSE06's. By this method, the last electron at a charge of −2 and −3 is bound hardly more deeply, if at all, than one that traps itself in the perfect crystal, which gains 0.57 eV with its self-interaction avoided. So it may belong or pass to the host, and those charges may not be stable. The charge −2 is stable by only 0.01 eV, which is within this method's error, so it may not be stable at all. HSE06 often makes so wide a gap too narrow, by a few tenths of an eV or, in the widest, by over 2 eV, so levels may lie further from one edge or both than is given, and one just inside the true gap may be missed. The edges' error also passes into the formation energies of charged states, and of those with a shallow or localised carrier.", "The search didn't go past a charge of +1, at which two O are bonded to each other. Such a state can often take a further hole, so a higher charge may be stable.", "The chemical potentials rest on energies at 0 K in r²SCAN, by our DFT code, of the elements, the host and any competing phases, each relaxed within its symmetry and searched for lower magnetic states in small cells. Those phases were picked from lists of known and predicted crystals by earlier calculations and learned potentials' estimates, so one may have been missed. Unmeasured cells that seem to be only the host with a little of the guest weren't counted.", "Between the charges +1 and −1 this Ga's Bader charge changes by only 0.01 e, so the carriers that make that difference probably lie mostly on the host's atoms."], "on HSE06": ["Our DFT code then relaxed the perfect cell and five of the defect's structures in HSE06, on the same lattice. The perfect cell's atoms moved by up to 0.01 Å, which gained 0.02 eV, and the defect's structures were given the same moves beforehand. The valence-band top and the gap of 6.46 eV are HSE06's by our DFT code for the crystal's own cell, whose atoms were relaxed likewise, but on a k-mesh and with its symmetry kept. That widened the gap by 0.01 eV.", "At each structure's end our DFT code searched for a lower electronic state, with the net spin free. The atoms were held in that search, so it can miss a state that is lower only once they have moved. For the states that count it found none more than 0.03 eV lower.", "With r²SCAN, VASP also relaxed the states that are stable or nearly so in a larger supercell, of 252 atoms whose images lie 14.5 Å apart, and corrected them likewise. That changed their energies by −0.02 eV at +1, −0.04 eV at 0, −0.05 eV at −1, +0.04 eV at −2 and +0.03 eV at −3. HSE06 wasn't run in that cell, and its energies at those charges are given the same changes. Any other charge takes the change of the nearest one that was repeated without a trapped carrier. Where its own hole is spread and not trapped, that state takes the change of the one without it.", "As the Fermi level rises through the gap, the defect's charge goes from +1 to −1, then −3. (+1/−1) lies 0.92 eV above the valence-band top and 5.53 eV below the conduction-band bottom. It takes more than one electron at once (negative U), and there the charge 0 lies 0.19 eV higher. (−1/−3) lies 6.03 eV above the valence-band top and 0.42 eV below the conduction-band bottom. It takes more than one electron at once, but there the charge −2 lies 0.01 eV higher, so near that a negative U isn't shown.", "Counting from the valence-band top, the study from r²SCAN's energies, in HSE06's gap of 6.45 eV on r²SCAN's structure, has (+1/0) unsettled at 0.35 eV; (0/−1) at 1.16 eV; (−1/−2) at 6.15 eV; (−2/−3) at 6.16 eV. That study's energy at a charge of 0 isn't plain r²SCAN's, whose self-interaction tends to spread a carrier. The trapped hole's energy is taken from its orbital, as calculated in the same structure without that carrier.", "At a charge of −1, it has 8 O at 2.05 to 2.42 Å, where Zr had 8 O at 2.14 to 2.27 Å. At a charge of −3, it has 8 O at 2.31 to 2.56 Å, where Zr had 8 O at 2.14 to 2.27 Å.", "The defect's own relaxation in HSE06 gained 0.08 eV at +1, 0.01 eV at 0, 0.01 eV at −1, 0.02 eV at −2 and 0.02 eV at −3. With self-interaction taken out, the study in r²SCAN traps a hole 1.16 eV from the valence-band top, at a charge of 0. Methods can differ by half an eV or more on such a carrier, even on one structure.", "The following capture's numbers are only for information, and aren't settled, since one of its two states isn't counted as stable. At a charge of 0 the defect can capture an electron from the conduction-band bottom, which frees 5.72 eV. The atoms then move, by 2.8 amu^½ Å in mass-weighted distance, and give 1.35 eV to phonons, so the emission peaks at 4.37 eV. Of that relaxation, 0.33 eV is the correction for the cell's size, mostly for the ions' polarisation beyond it. The motion and its forces are only those within the cell. By the forces that set off that motion, the phonons' mean energy is 73 meV, and so the Huang–Rhys factor is 18. That makes the band 0.74 eV wide at half its height in the cold, and 0.78 eV at 300 K. The two states' parabolas cross 3.5 eV up, which is the classical barrier to capture without light. Any error in HSE06's gap passes into these energies. This capture is at the level (0/−1), 0.74 eV above the valence-band top and 5.72 eV below the conduction-band bottom. That isn't among the levels above, since the state at a charge of 0 misses being stable by 0.19 eV where it comes nearest. In that state, with one unpaired electron and 68% of the atoms' spin on one O, it has 7 O at 1.98 to 2.42 Å, where Zr had 8 O at 2.14 to 2.27 Å (of which 1 O is now 2.85 Å away), and lies 0.3 Å off the site.", "In the study in r²SCAN, the last electron at a charge of −3 is bound hardly more deeply, if at all, than one that traps itself in the perfect crystal, which gains 0.57 eV with its self-interaction avoided. So it may belong or pass to the host, and that charge may not be stable. HSE06 often makes so wide a gap too narrow, by a few tenths of an eV or, in the widest, by over 2 eV, so levels may lie further from one edge or both than is given, and one just inside the true gap may be missed."], "on DD-RSH-CAM": ["Our DFT code then relaxed the perfect cell and five of the defect's structures in DD-RSH-CAM, on the same lattice. The perfect cell's atoms moved by up to 0.01 Å, which gained 0.13 eV, and the defect's structures were given the same moves beforehand. The valence-band top and the gap of 8.00 eV are DD-RSH-CAM's by our DFT code for the crystal's own cell, whose atoms were relaxed likewise, but on a k-mesh and with its symmetry kept. That narrowed the gap by 0.01 eV. DD-RSH-CAM's share of exact exchange falls from 100% at short range to 26% at long range, which is the inverse of the crystal's electronic permittivity, and is half way between at 0.3 Å. Where a band edge is made of d levels whose shell isn't full, DD-RSH-CAM's gap can be far too wide: by 1 to 3 eV in the monoxides from MnO to NiO (Liu et al., 2020, J. Phys.: Condens. Matter 32, 015502). In our tests it is 0.7 eV too wide in TiO₂, whose shell is empty, and in LiCoO₂, whose cobalt has no moment, it is 6.5 eV where HSE06 gives 4.2.", "At each structure's end our DFT code searched for a lower electronic state, with the net spin free. The atoms were held in that search, so it can miss a state that is lower only once they have moved. For the states that count it found none more than 0.03 eV lower.", "With r²SCAN, VASP also relaxed the states that are stable or nearly so in a larger supercell, of 252 atoms whose images lie 14.5 Å apart, and corrected them likewise. That changed their energies by −0.02 eV at +1, −0.04 eV at 0, −0.05 eV at −1, +0.04 eV at −2 and +0.03 eV at −3. DD-RSH-CAM wasn't run in that cell, and its energies at those charges are given the same changes. Any other charge takes the change of the nearest one that was repeated without a trapped carrier. Where its own hole is spread and not trapped, that state takes the change of the one without it.", "As the Fermi level rises through the gap, the defect's charge goes from +1 to −1, then −3. (+1/−1) lies 2.01 eV above the valence-band top and 5.99 eV below the conduction-band bottom. It takes more than one electron at once, but there the charge 0 lies 0.08 eV higher, so near that a negative U isn't shown. (−1/−3) lies 7.03 eV above the valence-band top and 0.97 eV below the conduction-band bottom. It takes more than one electron at once, but there the charge −2 lies 0.02 eV higher, so near that a negative U isn't shown.", "Counting from the valence-band top, the study from r²SCAN's energies, in HSE06's gap of 6.4 eV, has (+1/0) unsettled at 0.35 eV; (0/−1) at 1.16 eV; (−1/−2) at 6.15 eV; (−2/−3) at 6.16 eV. That puts (0/−1) 5.29 eV, (−1/−2) 0.30 eV and (−2/−3) 0.28 eV below HSE06's conduction-band bottom. That study's energy at a charge of 0 isn't plain r²SCAN's, whose self-interaction tends to spread a carrier. The trapped hole's energy is taken from its orbital, as calculated in the same structure without that carrier.", "At a charge of −1, it has 8 O at 2.06 to 2.41 Å, where Zr had 8 O at 2.15 to 2.26 Å. At a charge of −3, it has 8 O at 2.33 to 2.56 Å, where Zr had 8 O at 2.15 to 2.26 Å.", "The defect's own relaxation in DD-RSH-CAM gained 0.20 eV at +1, 0.07 eV at 0, 0.01 eV at −1, 0.05 eV at −2 and 0.08 eV at −3. With self-interaction taken out, the study in r²SCAN traps a hole 1.16 eV from the valence-band top, at a charge of 0. Methods can differ by half an eV or more on such a carrier, even on one structure.", "The following capture's numbers are only for information, and aren't settled, since one of its two states isn't counted as stable. At a charge of 0 the defect can capture an electron from the conduction-band bottom, which frees 6.07 eV. The atoms then move, by 3.1 amu^½ Å in mass-weighted distance, and give 1.49 eV to phonons, so the emission peaks at 4.58 eV. Of that relaxation, 0.35 eV is the correction for the cell's size, mostly for the ions' polarisation beyond it. The motion and its forces are only those within the cell. By the forces that set off that motion, the phonons' mean energy is 77 meV, and so the Huang–Rhys factor is 19. That makes the band 0.80 eV wide at half its height in the cold, and 0.84 eV at 300 K. The two states' parabolas cross 3.5 eV up, which is the classical barrier to capture without light. Any error in DD-RSH-CAM's gap passes into these energies. That isn't among the levels above, since the state at a charge of 0 misses being stable by 0.08 eV where it comes nearest. In that state, with one unpaired electron and 80% of the atoms' spin on one O, it has 7 O at 1.96 to 2.46 Å, where Zr had 8 O at 2.15 to 2.26 Å (of which 1 O is now 2.87 Å away), and lies 0.3 Å off the site.", "In the study in r²SCAN, the last electron at a charge of −3 is bound hardly more deeply, if at all, than one that traps itself in the perfect crystal, which gains 0.57 eV with its self-interaction avoided. So it may belong or pass to the host, and that charge may not be stable."]}, "run_times": ["HSE06 single point, with a search for lower states, in our DFT code, 2 runs (96 atoms): 150 to 1,209 s each on 8 vCPUs (AMD EPYC, Intel Xeon).", "HSE06 relaxation, with a search for lower states, in our DFT code, 6 runs (96 atoms): 443 to 1,704 s each on 8 vCPUs (Intel Xeon).", "HSE06 band edges of the host in our DFT code (12 atoms): 14 s on 16 vCPUs (AMD EPYC).", "HSE06 relaxation of the host's own cell in our DFT code (12 atoms): 37 s on 8 vCPUs (Intel Xeon).", "HSE06 band edges of the host in our DFT code (12 atoms): 145 s on 8 vCPUs (Intel Xeon).", "DD-RSH-CAM single point, with a search for lower states, in our DFT code, 2 runs (96 atoms): 275 to 566 s each on 8 vCPUs (AMD EPYC).", "DD-RSH-CAM relaxation, with a search for lower states, in our DFT code, 6 runs (96 atoms): 405 to 3,129 s each on 8 vCPUs (AMD EPYC, Intel Xeon).", "DD-RSH-CAM band edges of the host in our DFT code (12 atoms): 18 s on 16 vCPUs (AMD EPYC).", "DD-RSH-CAM relaxation of the host's own cell in our DFT code (12 atoms): 68 s on 8 vCPUs (AMD EPYC).", "DD-RSH-CAM band edges of the host in our DFT code (12 atoms): 216 s on 8 vCPUs (Intel Xeon).", "HSE06 single point of a reference in our DFT code, 2 runs (2 to 4 atoms): 37 to 41 s each on 8 vCPUs (AMD EPYC).", "r²SCAN single point, with a search for lower states, in our DFT code, 6 runs (96 atoms): 47 to 158 s each on 8 vCPUs (AMD EPYC, Intel Xeon).", "r²SCAN single point of a reference in our DFT code, 2 runs (2 to 4 atoms): 4 to 8 s each on 8 vCPUs (AMD EPYC).", "G₀W₀ of the host in our DFT code (12 atoms): 8 s on 16 vCPUs (AMD EPYC).", "G₀W₀ of a doped supercell in our DFT code (96 atoms): 83 s on 16 vCPUs (AMD EPYC)."]}